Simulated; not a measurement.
{"formula": "NaGaGeO4", "space_group": "I-4", "property": "relaxed structure and formation energy", "method": {"name": "r²SCAN", "program": "dft", "known_error": "On oxides and halides in our tests, it missed measured formation enthalpies by 0.07 eV per atom and volumes by 1% on average. Its competing phases and elements may have used any of our builds. Put on one zero, their energies agreed within 0.13 meV per atom in nine of ten, but about one magnetic run in fifty ended in another state."}, "notes": ["A learned potential took the relaxation's first steps, and DFT finished it. No distortion of lower symmetry was looked for, except any that an order of spins or orbitals brings, so the crystal may be unstable against one.", "The hull is built from a list of measured and predicted phases of these elements, in the same method. Most of those were relaxed by a learned potential and then loosely by DFT, which in a few left the potential's cell as it was.", "The formation energy is relative to bcc Na, α-Ga, diamond Ge and O₂ molecules.", "The gap in r²SCAN is typically 20 to 30% too narrow, by our tests."], "values": {"formation_energy_eV_per_atom": -1.971, "energy_above_hull_meV_per_atom": 21, "cohesive_energy_eV_per_atom": 4.71, "band_gap_eV": 4.06, "gap_is_direct": false, "least_direct_gap_eV": 4.2, "density_g_per_cm3": 3.82, "volume_Å3_per_atom": 14.23, "magnetic_order": "none", "dimensions_of_bonding": 3, "is_polar": false, "nearest_neighbours_Å": {"Ge–O": 1.75, "Ga–O": 1.83, "Na–O": 2.37}, "neighbours": {"Na": "4 O at 2.37 Å [NaO₄, with angles of 99 and 133°]", "Ga": "4 O at 1.83 Å [GaO₄ tetrahedron, angles 107 to 115°]", "Ge": "4 O at 1.75 Å [GeO₄ tetrahedron, angles 107 to 115°]", "O": "1 Ge at 1.75 Å, 1 Ga at 1.83 Å (Ge–O–Ga 126°) and 1 Na at 2.37 Å"}, "shortest_distances_of_other_pairs_Å": {"Na–Ga": 3.19, "Ga–Ge": 3.19, "Na–Ge": 3.61}, "lowest_mixture_of_other_formulas": [{"formula": "NaGaGe2O6", "space_group": "C2/c", "share_of_atoms": 0.476, "formation_energy_eV_per_atom": -1.952, "structure_is_from": "the Materials Project"}, {"formula": "Na2GeO3", "space_group": "Cmc2_1", "share_of_atoms": 0.286, "formation_energy_eV_per_atom": -1.948, "structure_is_from": "the Materials Project"}, {"formula": "Ga2O3", "space_group": "C2/m", "share_of_atoms": 0.238, "formation_energy_eV_per_atom": -2.087, "structure_is_from": "the Materials Project"}], "energy_above_that_mixture_meV_per_atom": 13}, "structure": {"cell": {"a": 5.099, "c": 7.661}, "sites": [["Na", "2a", 0, 0, 0], ["Ga", "2c", 0, 0.5, 0.25], ["Ge", "2b", 0, 0, 0.5], ["O", "8g", 0.1607, 0.2425, 0.3776]], "relaxed_in": "r²SCAN", "before_relaxation": {"source": "a calculated one, made by putting other elements into a structure from the Materials Project or the Crystallography Open Database and relaxing it with the learned potential PET-OMat", "space_group": "I-4", "cell": {"a": 5.162, "c": 7.827}, "sites": [["Na", "2a", 0, 0, 0], ["Ga", "2c", 0, 0.5, 0.25], ["Ge", "2b", 0, 0, 0.5], ["O", "8g", 0.16, 0.2431, 0.3784]]}}, "notes_on_the_results": {"notes": ["Through its 4 O, Na shares corners with 4 Ga and 4 Ge. Through its 4 O, Ga shares corners with 4 Na and 4 Ge. Through its 4 O, Ge shares corners with 4 Na and 4 Ga.", "The crystal lies 21 meV per atom above another structure of this formula, one built by analogy with a form of NaGaSiO₄, in space group P6_3. That structure has a formation energy of −1.992 eV per atom and 13.8 Å³ per atom, and is listed with 42 atoms in its primitive cell. On its own mesh of k-points, that structure's gap is 3.9 eV in r²SCAN.", "No moments survive from a start with parallel spins.", "The band gap is indirect, from the zone-boundary point k = (0.5, 0, 0.5) to Γ. The least direct gap lies at Γ. Here k is in the reciprocal axes of the conventional cell."]}, "run_times": {"relaxation_and_ground_state": ["r²SCAN single point, 2 runs (7 atoms): 9 s (5×5×5 k-mesh, spin-polarised) and 11 s (400 k-points) on 4 vCPUs (Intel Xeon).", "r²SCAN relaxation (7 atoms, 5×5×5 k-mesh, 6 steps): 11 s on 4 vCPUs (Intel Xeon).", "r²SCAN single point with band energies, 2 runs (7 atoms, 5×5×5 k-mesh): 7 s (bands at 10 k-points) and 12 s (bands at 79 k-points) on 4 vCPUs (Intel Xeon).", "Together these used 3.3 vCPU-minutes."]}}